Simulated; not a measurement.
{"formula": "PbSiF6", "space_group": "R-3m", "property": "band gap", "method": {"name": "HSE06, without phonons or spin–orbit coupling, but for the values that name the coupling", "program": "dft", "known_error": "In our tests on ten halides of Tl or Pb, HSE06 without spin–orbit coupling missed the measured gap by 0.3 eV on average, either way."}, "notes": ["HSE06's band edges were sought on its k-mesh, at points where the ground state's bands lie at or near their edges, and where its own levels pointed to a narrower gap. So a place that symmetry doesn't fix is usually taken from those bands, and is only rough.", "The change that spin–orbit coupling makes to the gap is from HSE06 made self-consistent with it.", "In our tests on five halides of Tl or Pb, HSE06's gap with the coupling was 0.4 to 1.0 eV narrower than the measured one.", "Coordinates of k are in the reciprocal axes of the conventional cell."], "values": {"band_gap_eV": 7.69, "gap_type": "indirect", "valence_top_at": "near k = (0.07, 0.6, 0.51)", "conduction_bottom_at": "zone-boundary point k = (0.5, 0, 0.5)", "least_direct_gap_eV": 7.93, "least_direct_gap_at": "zone-boundary point k = (0.5, 0, 0.5)", "band_gap_with_spin_orbit_eV": 6.9, "least_direct_gap_with_spin_orbit_eV": 7.13}, "structure": {"cell": {"a": 7.047, "c": 6.727}, "sites": [["Pb", "3a", 0, 0, 0], ["Si", "3b", 0, 0, 0.5], ["F", "18h", 0.1119, 0.8881, 0.649]], "relaxed_in": "r²SCAN", "starting_structure": "a calculated one, made by putting other elements into a structure from the Materials Project or the Crystallography Open Database and relaxing it with the learned potential PET-OMat"}, "ground_state": {"method": "r²SCAN", "program": "dft", "energy_above_hull_meV_per_atom": 0, "band_gap_eV": 6.69, "band_gap_with_spin_orbit_eV": 5.86, "magnetic_order": "none"}, "run_times": {"this_property": ["HSE06 single point with band energies, 2 runs (8 atoms, 54 k-points, bands at 3 k-points): 7 to 8 s each on 16 vCPUs.", "HSE06+SOC single point with band energies (8 atoms, 54 k-points, bands at 3 k-points): 37 s on 16 vCPUs (AMD EPYC).", "Together these used 14 vCPU-minutes."]}}